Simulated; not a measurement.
{"formula": "Ti5MoNi4", "space_group": "P4/mmm", "property": "orbital make-up of the electronic states", "method": {"name": "r²SCAN, with Löwdin's projections of the states", "program": "our DFT code", "known_error": "In our tests on 61 crystals, our DFT code and VASP agreed within 0.05 eV on a centre and 1 point on a share nine times in ten, but another choice of orbitals often changes a share by 10 to 60% of itself, and typically moves a centre by 0.1 eV, or by 0.3 for an early metal's d and 0.7 for a metal's p."}, "notes": ["Our DFT code projects the states on free atoms' orbitals, made orthogonal by Löwdin's method, and our own script averages over energy, so counts and shares are approximate.", "A shell's centre is the mean energy of the middle 80% of its filled states, over all its element's atoms, and its marks are the means around their 10% and 90% points. Its count includes its share of the bonds, so a formally empty shell has one too.", "Energies are from the Fermi level, and states are counted down to −12 eV, or −17 for Ti 3d and Mo 4d. A shell may have gaps between its marks, so its centre is a mean and needn't be a level. Weight in a distant band can pull a mark far out, and the centre too.", "Densities of states are of both spins, and are converged to about 5%, except beside narrow peaks and in dips. Those at the Fermi level are averaged over about 0.1 eV, so beside a steep edge they take in its tail.", "The rest of the states lies in shells that aren't named, such as most elements' outer s, or in no orbital, as between the atoms. Most metals' empty p shells aren't projected on, so their neighbours' counts and shares take in part of that weight.", "The remaining notes are on the crystal's structure and ground state.", "r²SCAN can give a metal moments that are too large, or that the real one lacks, and can choose the wrong order."], "values": {"filled_shells": {"Ti 3d": {"electrons_per_atom": 2.9, "centre_eV": -2.12, "lower_mark_eV": -4.1, "upper_mark_eV": -0.3}, "Mo 4d": {"electrons_per_atom": 5.6, "centre_eV": -1.98, "lower_mark_eV": -3.6, "upper_mark_eV": -0.6}, "Ni 3d": {"electrons_per_atom": 8.8, "centre_eV": -2.63, "lower_mark_eV": -3.7, "upper_mark_eV": -1.4}}, "states_at_the_fermi_level_per_eV_per_atom": 0.9, "mean_states_per_eV_per_atom_in_ranges_from_the_fermi_level": {"−1.5 to 0 eV": 0.86, "−0.3 to 0 eV": 0.83, "0 to 0.3 eV": 1.22, "0 to 1.5 eV": 1.15}, "shares_at_the_fermi_level_percent": {"Ti 3d": 55, "Ni 3d": 23, "Mo 4d": 9, "the rest": 13}, "states_at_the_fermi_level_per_eV_per_atom_of_its_element": {"Ti 3d": 0.99, "Mo 4d": 0.78, "Ni 3d": 0.52}}, "structure": {"cell": {"a": 3.093, "c": 14.502}, "sites": [["Ti", "1a", 0, 0, 0], ["Ti", "2g", 0, 0, 0.1951], ["Ti", "2g", 0, 0, 0.3961], ["Mo", "1d", 0.5, 0.5, 0.5], ["Ni", "2h", 0.5, 0.5, 0.0978], ["Ni", "2h", 0.5, 0.5, 0.2891]], "relaxed_in": "r²SCAN", "starting_structure": "a calculated one from the Alexandria database"}, "ground_state": {"method": "r²SCAN", "program": "our DFT code", "energy_above_hull_meV_per_atom": 54, "magnetic_order": "antiferromagnetic"}, "notes_on_the_results": {"notes": ["Within 1.5 eV of the Fermi level the density of states, per eV and atom and averaged over about 0.1 eV, is highest (1.48) at +0.60 eV. Within 1.5 eV of the Fermi level it is lowest (0.75) at −1.40 eV."]}, "run_times": {"this_property": ["Our DFT code, r²SCAN single point with density of states (20 atoms, 192 k-points, 1,125-point k-mesh for the density of states, spin-polarised): 1.7 min on 16 vCPUs (AMD EPYC)."]}}